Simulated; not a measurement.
{"formula": "Hf5VRu4", "space_group": "P4/mmm", "property": "magnetic ground state among collinear orders", "method": {"name": "r²SCAN", "program": "dft", "known_error": "On metals of V to Ni other than oxides and halides in our tests, it told rightly whether a magnet has a net moment or is an antiferromagnet in 82 of 96, made strong magnets' net moments 14% too large on average, and gave moments to 13 of 22 that have no magnetic order. Its competing phases and elements may have used any of our builds. Put on one zero, their energies agreed within 0.13 meV per atom in nine of ten, but about one magnetic run in fifty ended in another state."}, "notes": ["The moments are spins alone, and a site's is that within a sphere whose radius is about 0.4 of its atom's shortest bond.", "The values with spin–orbit coupling rest on a further run, with no atom moved and the spins started along c. All the others leave it out.", "Plain r²SCAN's moments in the antiferromagnetic metals that we tested were about right where the measured ones are large, but 1 to 2 μB too high where those are about 2 μB or less. Plain r²SCAN also gives moments, small or large, to many metals that have no magnetic order."], "caution": "Some of these results are doubtful; see the notes after them.", "structure": {"cell": {"a": 3.247, "c": 16.326}, "sites": [["Hf", "1a", 0, 0, 0], ["Hf", "2g", 0, 0, 0.1972], ["Hf", "2g", 0, 0, 0.3941], ["V", "1d", 0.5, 0.5, 0.5], ["Ru", "2h", 0.5, 0.5, 0.0989], ["Ru", "2h", 0.5, 0.5, 0.2968]], "relaxed_in": "r²SCAN", "starting_structure": "a calculated one from the Alexandria database"}, "values": {"magnetic_order": "antiferromagnetic", "kind_of_order_is_decided_in_this_method": true, "net_moment_μB_per_formula_unit": 0.0, "site_moments_μB": {"V": [2.36, -2.36]}, "with_spin_orbit": {"sizes_of_spin_moments_μB": {"V": 2.36}}, "without_it_on_the_same_k_points": {"sizes_of_spin_moments_μB": {"V": 2.37}}, "list_of_orders": [{"order": "spins opposed in all of the V–V pairs at 3.24 Å, none at 4.59 Å and none at 16.28 Å", "energy_meV_per_magnetic_atom": -233}, {"order": "spins opposed in all of the V–V pairs at 3.24 Å, none at 4.59 Å and all at 16.28 Å", "energy_meV_per_magnetic_atom": -233}, {"order": "the ground state's order (spins opposed in all of the V–V pairs at 3.24 Å, none at 4.59 Å and half at 16.28 Å)", "energy_meV_per_magnetic_atom": -232}, {"order": "spins opposed in half of the V–V pairs at 3.24 Å, half at 4.59 Å and none at 16.28 Å", "energy_meV_per_magnetic_atom": -116}, {"order": "parallel spins", "energy_meV_per_magnetic_atom": 0}]}, "ground_state": {"method": "r²SCAN", "program": "dft", "energy_above_hull_meV_per_atom": 0}, "notes_on_the_results": {"notes": ["By their coarse meshes of k-points, the list's energies can be several meV off.", "Spins are opposed in all of the V–V pairs at 3.25 Å and in none at 4.59 Å.", "This is the lowest state found from nine collinear starts. The list's distances and energies, per V, are from rougher runs with fewer k-points, on the structure relaxed from parallel spins. With the two compared states relaxed and with the full k-points, this state lies 249 meV per V below parallel spins. The order that is lowest in the list has no final run to set against this one, so the pattern of the opposed spins is in doubt. The list leaves out further states, from −95 up."]}}